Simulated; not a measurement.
{"formula": "RbAg2ReBr8", "space_group": "P-1", "property": "relaxed structure and formation energy", "method": {"name": "r²SCAN+rVV10", "program": "dft"}, "notes": ["The values with spin–orbit coupling rest on a further run, with no atom moved and the spins started along c. All the others leave it out.", "The hull is built from a list of measured and predicted phases of these elements, in the same method. Most of those were relaxed by a learned potential and then loosely by DFT, which in a few left the potential's cell as it was.", "In our tests the cohesive energies of 22 transition metals missed by 0.4 eV per atom on average, and a compound carries its elements' errors in proportion.", "The states at the Fermi level are averaged over about 0.1 eV.", "A label such as Br1 counts that element's sites, in the structure's order.", "The formation energy is relative to bcc Rb, fcc Ag, hcp Re and solid Br₂.", "Our list of phases has no other structure of this formula, so none was compared.", "Without a U, r²SCAN+rVV10 can turn an insulating oxide or halide with moments into a metal.", "The magnetic orders were compared without spin–orbit coupling, which is strong on Re, and can change which is lowest.", "r²SCAN+rVV10 can give a metal moments that are too large, or that the real one lacks, and can choose the wrong order."], "caution": "Some of these results are doubtful; see the notes after them.", "structure": {"cell": {"a": 6.733, "b": 6.541, "c": 8.204, "alpha": 76.22, "beta": 85.75, "gamma": 85.95}, "sites": [["Rb", "1a", 0, 0, 0], ["Ag", "2i", 0.4792, 0.4955, 0.7652], ["Re", "1g", 0, 0.5, 0.5], ["Br", "2i", 0.0263, 0.5529, 0.7898], ["Br", "2i", 0.1767, 0.83, 0.3842], ["Br", "2i", 0.3283, 0.2867, 0.529], ["Br", "2i", 0.4915, 0.215, 0.0589]], "relaxed_in": "r²SCAN+rVV10", "before_relaxation": {"source": "a calculated one from the Alexandria database", "space_group": "P-1", "cell": {"a": 6.681, "b": 7.288, "c": 9.05, "alpha": 73.32, "beta": 83.42, "gamma": 85.46}, "sites": [["Rb", "1a", 0, 0, 0], ["Ag", "2i", 0.4908, 0.5183, 0.8066], ["Re", "1g", 0, 0.5, 0.5], ["Br", "2i", 0.0716, 0.5086, 0.7674], ["Br", "2i", 0.1648, 0.8107, 0.3839], ["Br", "2i", 0.331, 0.3163, 0.4732], ["Br", "2i", 0.4926, 0.2102, 0.0446]]}}, "values": {"formation_energy_eV_per_atom": -0.652, "energy_above_hull_meV_per_atom": 49, "cohesive_energy_eV_per_atom": 2.9, "band_gap_eV": 0.0, "states_at_fermi_level_per_eV_per_atom": 0.22, "unenhanced_sommerfeld_coefficient_mJ_per_K2_per_mol_of_atoms": 0.52, "density_g_per_cm3": 5.35, "volume_Å3_per_atom": 29.12, "magnetic_order": "antiferromagnetic", "kind_of_order_is_decided_in_this_method": true, "net_moment_μB_per_formula_unit": 0.0, "formation_energy_with_spin_orbit_eV_per_atom": -0.644, "band_gap_with_spin_orbit_eV": 0.0, "states_at_fermi_level_with_spin_orbit_per_eV_per_atom": 0.26, "dimensions_of_bonding": 3, "is_polar": false, "nearest_neighbours_Å": {"Re–Br": 2.49, "Ag–Br": 2.66, "Rb–Br": 3.36}, "neighbours": {"Rb": "10 Br at 3.36 to 3.79 Å [2 more Br at 4.38 Å]", "Ag": "6 Br at 2.66 to 3.40 Å [1 more Br at 3.75 Å]", "Re": "6 Br (2 at 2.49, 2 at 2.50 and 2 at 2.53 Å) [ReBr₆ octahedron]", "Br1": "1 Re at 2.50 Å, 1 Ag at 3.04 Å (Re–Br–Ag 92°) and 2 Rb at 3.63 and 3.72 Å", "Br2": "1 Re at 2.49 Å, 1 Rb at 3.36 Å and 1 Ag at 3.40 Å", "Br3": "1 Re at 2.53 Å and 2 Ag at 2.77 and 2.90 Å", "Br4": "2 Ag at 2.66 Å (94° apart) and 2 Rb at 3.65 and 3.79 Å"}, "shortest_distances_of_other_pairs_Å": {"Ag–Ag": 3.9, "Ag–Re": 3.99}, "lowest_mixture_of_other_formulas": [{"formula": "Rb2ReBr6", "space_group": "Fm-3m", "share_of_atoms": 0.375, "formation_energy_eV_per_atom": -1.222, "structure_is_by_analogy": true}, {"formula": "ReBr5", "space_group": "P-1", "share_of_atoms": 0.25, "formation_energy_eV_per_atom": -0.356, "structure_is_from": "OQMD"}, {"formula": "Ag5Br6", "space_group": "C2/m", "share_of_atoms": 0.229, "formation_energy_eV_per_atom": -0.418, "structure_is_from": "Alexandria"}, {"formula": "Ag3Br4", "space_group": "C2/m", "share_of_atoms": 0.146, "formation_energy_eV_per_atom": -0.397, "structure_is_by_analogy": true}], "energy_above_that_mixture_meV_per_atom": 49}, "notes_on_the_results": {"notes": ["DFT reaches this structure both by itself and after a learned potential has taken the relaxation's first steps. No distortion of lower symmetry was looked for, except any that an order of spins or orbitals brings, so the crystal may be unstable against one.", "The crystal's relaxation moved far from the starting structure.", "Through its 6 Br, Ag shares edges with 2 Ag and 2 Re. Through its 6 Br, Re shares edges with 4 Ag. That count leaves out Rb.", "Any gap is under 0.05 eV. Its Fermi level lies about 0.3 eV below a gap of about 1.1 eV, with 2 holes between them for every 24 atoms."], "on_the_method": {"known_error": "On compounds with a large volume per atom in our tests, it missed measured formation enthalpies by 0.06 eV per atom and volumes by 1.7% on average. Its competing phases and elements may have used any of our builds. Put on one zero, their energies agreed within 0.13 meV per atom in nine of ten, but about one magnetic run in fifty ended in another state."}}, "run_times": {"relaxation_and_ground_state": ["The learned potential PET-MAD, first guess at the structure, which DFT may not use (12 atoms): 12 s on 4 vCPUs (AMD EPYC).", "r²SCAN+rVV10 single point, 30 runs: from 8 s (12 atoms, 80 k-points, light settings) to 2.2 min (48 atoms, 24 k-points, spin-polarised, light settings) on 16 vCPUs, summing to 15 min.", "r²SCAN+rVV10 relaxation, 4 runs (12 atoms, spin-polarised): from 27 s (36 k-points, 8 steps) to 83 s (120 k-points, 10 steps) on 16 vCPUs, summing to 3.0 min.", "r²SCAN+rVV10 single point with band energies (24 atoms, 140 k-points, bands at 201 k-points, spin-polarised): 2.3 min on 16 vCPUs (Intel Xeon).", "r²SCAN+rVV10 single point with density of states (24 atoms, 36 k-points, 288-point k-mesh for the density of states, spin-polarised): 4.4 min on 16 vCPUs (Intel Xeon).", "r²SCAN+rVV10+SOC single point with density of states (24 atoms, 36 k-points, 288-point k-mesh for the density of states): 46 min on 16 vCPUs (Intel Xeon).", "Together these used 19 vCPU-hours."]}}